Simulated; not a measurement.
{"material": "amorphous B₀.₆Ga₀.₄O₁.₅ on InAs", "family": "amorphous insulators on silicon, germanium and other cubic channels", "design": {"channel": "InAs", "host": "B", "guest": "Ga", "share": 0.4, "nitrogen": 0}, "what": "one cell of amorphous B₀.₆Ga₀.₄O₁.₅", "formula": "Ga20B30O75", "method": "Quenched from the melt with the learned potential PET-MAD, which also gave the vibrations, and relaxed with its cell in r²SCAN (our DFT code). The gap with vibrations is from one snapshot, so its difference from the gap at rest is noisy. A gap is at Γ. It passes over one filled level for every 20 anions, and up to as many empty ones that are spread over fewer than ten atoms. The optical permittivity is from r²SCAN in VASP.", "check_against_measurements": {"summary": "This method failed its check, against internal photoemission from one group on 12 channels and photoemission from seven groups on silicon. Between channels, a change in the insulator's conduction edge over the channel's valence edge was 0.68 eV off (root mean square), where 0.5 was allowed and predicting no change gives 0.70. A change of insulator was 0.69 eV off for electrons, against 0.64, and 0.87 for holes, against 0.92. Without silica, both were about twice as far off as predicting no change. Against internal photoemission, the conduction edges of insulators other than silica lay 0.5 eV too low on silicon, on average, and 0.5 eV too high on germanium. Barriers for holes were 0.7 eV too high on average, and Al₂O₃'s and HfO₂'s on silicon 0.9 to 2.3 eV too high. Nine of the alloy channels weren't compared, SiGe among them. The channel's gap, which the barrier for electrons subtracts, is unchecked, as are the density, the permittivity and the bonds.", "properties": {}}, "caveats": ["By our own rule, a cell is partly crystallised if its cations' strongest Bragg peak is over half a perfect crystal's. Glassy ones have 0.15 to 0.4 of it, and some lie between.", "The hybrid's gaps of these glasses can miss those of real films by about 2 eV either way. Silica's is 9.9 eV against a measured 8.9 (Afanas'ev and Stesmans, 2000)."], "quench_ps": 14.7, "partly_crystallised": false, "density_g_cm3": 3.005, "optical_permittivity_zz": 2.501, "gap_ev": {"r2scan": 4.165, "hse06": 5.403, "dielectric_dependent_pbe0": 7.766, "dielectric_dependent_pbe0_with_vibrations": 7.187}, "cations": {"B": {"anions_around": 3.033, "median_bond_angstrom": 1.371}, "Ga": {"anions_around": 4.3, "median_bond_angstrom": 1.877}}, "largest_force_left_ev_angstrom": 0.062, "structure_from_learned_potential": {"lattice_angstrom": [[11.706, 0.0, 0.0], [0.0, 11.706, 0.0], [0.0, 0.0, 11.706]], "sites_fractional": [["Ga", 0.0186, 0.1113, 0.2102], ["O", 0.2712, 0.5425, 0.9604], ["O", 0.1707, 0.4821, 0.3407], ["O", 0.249, 0.0075, 0.7749], ["O", 0.4586, 0.4761, 0.9326], ["O", 0.9688, 0.6239, 0.2068], ["O", 0.7372, 0.3153, 0.6476], ["Ga", 0.5778, 0.4596, 0.4385], ["O", 0.7685, 0.6259, 0.1966], ["O", 0.6468, 0.4656, 0.7559], ["O", 0.5979, 0.8224, 0.4475], ["O", 0.189, 0.2488, 0.6815], ["O", 0.0308, 0.4058, 0.8437], ["O", 0.0763, 0.7086, 0.9225], ["B", 0.2546, 0.978, 0.5046], ["O", 0.9979, 0.8226, 0.7776], ["B", 0.4663, 0.1765, 0.7694], ["B", 0.4194, 0.2362, 0.2689], ["Ga", 0.8973, 0.9322, 0.7423], ["Ga", 0.597, 0.2141, 0.1036], ["O", 0.2329, 0.885, 0.4196], ["Ga", 0.5805, 0.6001, 0.693], ["Ga", 0.5601, 0.3745, 0.8577], ["B", 0.7185, 0.7395, 0.8213], ["Ga", 0.1018, 0.6084, 0.2822], ["Ga", 0.8389, 0.6194, 0.6379], ["B", 0.0088, 0.794, 0.8882], ["O", 0.9504, 0.8616, 0.974], ["O", 0.514, 0.8047, 0.6287], ["B", 0.2549, 0.7699, 0.4092], ["B", 0.0391, 0.3015, 0.8928], ["B", 0.5288, 0.0121, 0.9961], ["O", 0.3724, 0.849, 0.7698], ["O", 0.6685, 0.6798, 0.9055], ["Ga", 0.3688, 0.5634, 0.5018], ["Ga", 0.1037, 0.495, 0.4974], ["B", 0.9392, 0.1196, 0.8394], ["O", 0.0412, 0.629, 0.439], ["O", 0.5172, 0.5558, 0.5563], ["O", 0.2545, 0.4681, 0.5523], ["Ga", 0.4988, 0.4384, 0.0923], ["O", 0.7645, 0.9388, 0.4234], ["B", 0.6751, 0.8768, 0.3787], ["O", 0.7386, 0.5082, 0.5814], ["Ga", 0.6145, 0.7085, 0.0468], ["O", 0.524, 0.2748, 0.7498], ["B", 0.9479, 0.7215, 0.4484], ["O", 0.712, 0.6915, 0.7119], ["O", 0.494, 0.2998, 0.1947], ["O", 0.4234, 0.9496, 0.9743], ["Ga", 0.7652, 0.9427, 0.9554], ["B", 0.3921, 0.838, 0.0156], ["O", 0.5162, 0.0866, 0.0818], ["B", 0.5385, 0.0972, 0.5888], ["B", 0.1487, 0.1965, 0.0399], ["O", 0.8782, 0.9693, 0.5871], ["O", 0.6445, 0.1468, 0.5947], ["O", 0.5063, 0.0461, 0.4893], ["O", 0.7173, 0.8339, 0.0757], ["B", 0.9978, 0.4742, 0.7533], ["O", 0.6193, 0.9923, 0.9306], ["O", 0.6005, 0.3401, 0.0061], ["B", 0.7753, 0.9391, 0.5396], ["B", 0.9902, 0.2613, 0.4831], ["O", 0.5917, 0.5675, 0.1338], ["O", 0.9999, 0.8374, 0.4156], ["O", 0.4259, 0.4856, 0.375], ["O", 0.3264, 0.4521, 0.7848], ["B", 0.7136, 0.9054, 0.1695], ["B", 0.5968, 0.8467, 0.5623], ["O", 0.3129, 0.7047, 0.4807], ["O", 0.7735, 0.8424, 0.8288], ["O", 0.6601, 0.8677, 0.2641], ["O", 0.8482, 0.0441, 0.8569], ["O", 0.736, 0.2109, 0.1613], ["Ga", 0.1598, 0.7337, 0.0468], ["O", 0.2009, 0.7366, 0.3056], ["O", 0.076, 0.0219, 0.325], ["B", 0.4492, 0.7753, 0.7225], ["O", 0.3447, 0.474, 0.1402], ["Ga", 0.3058, 0.4252, 0.2935], ["O", 0.1368, 0.2741, 0.949], ["O", 0.3136, 0.2739, 0.2896], ["Ga", 0.1057, 0.8701, 0.2989], ["O", 0.5968, 0.3173, 0.4951], ["O", 0.411, 0.1624, 0.8696], ["O", 0.3092, 0.0692, 0.442], ["Ga", 0.1497, 0.1041, 0.6863], ["O", 0.4616, 0.141, 0.321], ["B", 0.4201, 0.0851, 0.4177], ["O", 0.3174, 0.9297, 0.5961], ["O", 0.4667, 0.0957, 0.6823], ["B", 0.3489, 0.4915, 0.8884], ["O", 0.187, 0.6018, 0.1294], ["O", 0.9003, 0.5331, 0.7519], ["B", 0.6577, 0.2615, 0.5767], ["O", 0.1405, 0.0164, 0.554], ["O", 0.8579, 0.6942, 0.3653], ["O", 0.6637, 0.4974, 0.3169], ["O", 0.0745, 0.842, 0.1387], ["O", 0.6868, 0.9077, 0.6089], ["O", 0.7595, 0.0097, 0.1452], ["O", 0.0947, 0.2232, 0.1388], ["O", 0.0108, 0.0736, 0.7579], ["B", 0.6761, 0.5613, 0.2242], ["B", 0.8689, 0.6473, 0.2607], ["O", 0.9039, 0.7297, 0.5601], ["B", 0.0035, 0.9103, 0.0692], ["B", 0.791, 0.1184, 0.1981], ["O", 0.078, 0.4793, 0.6659], ["B", 0.7144, 0.4275, 0.6623], ["O", 0.9662, 0.158, 0.4965], ["O", 0.4633, 0.6702, 0.7671], ["O", 0.9825, 0.0186, 0.0879], ["Ga", 0.2171, 0.3971, 0.6924], ["O", 0.2138, 0.1009, 0.0267], ["O", 0.2787, 0.8254, 0.0165], ["Ga", 0.3105, 0.0558, 0.9183], ["Ga", 0.0032, 0.9975, 0.4711], ["B", 0.2685, 0.5377, 0.0761], ["O", 0.4706, 0.7635, 0.0535], ["O", 0.0094, 0.3663, 0.471], ["B", 0.3147, 0.9303, 0.709], ["O", 0.9489, 0.2236, 0.8871], ["O", 0.877, 0.1258, 0.2721]]}, "structure_after_r2scan": {"lattice_angstrom": [[11.891, -0.279, 0.05], [-0.279, 11.721, 0.21], [0.05, 0.21, 11.581]], "sites_fractional": [["Ga", 0.9997, 0.0949, 0.2002], ["O", 0.2712, 0.5352, 0.9566], ["O", 0.1679, 0.4847, 0.338], ["O", 0.2475, 0.99, 0.7719], ["O", 0.4521, 0.464, 0.9357], ["O", 0.9671, 0.6237, 0.1987], ["O", 0.7323, 0.3197, 0.6563], ["Ga", 0.573, 0.4645, 0.4436], ["O", 0.7676, 0.6319, 0.1888], ["O", 0.6434, 0.465, 0.7648], ["O", 0.6019, 0.8201, 0.4512], ["O", 0.187, 0.2426, 0.6684], ["O", 0.0433, 0.4065, 0.8501], ["O", 0.0974, 0.7103, 0.9053], ["B", 0.2535, 0.9669, 0.5051], ["O", 0.9905, 0.8027, 0.7604], ["B", 0.4588, 0.1749, 0.7731], ["B", 0.4068, 0.2457, 0.278], ["Ga", 0.9055, 0.9252, 0.7434], ["Ga", 0.5911, 0.2283, 0.1294], ["O", 0.2318, 0.8828, 0.4134], ["Ga", 0.586, 0.6002, 0.6973], ["Ga", 0.5598, 0.3686, 0.8712], ["B", 0.7219, 0.7408, 0.8291], ["Ga", 0.0982, 0.6076, 0.2755], ["Ga", 0.8464, 0.6185, 0.649], ["B", 0.0282, 0.7909, 0.8699], ["O", 0.9898, 0.8728, 0.9459], ["O", 0.5173, 0.8129, 0.6354], ["B", 0.2552, 0.7696, 0.3994], ["B", 0.0499, 0.2957, 0.8848], ["B", 0.5285, 0.0362, 0.994], ["O", 0.3728, 0.8385, 0.7736], ["O", 0.6703, 0.6839, 0.9181], ["Ga", 0.3729, 0.5699, 0.5022], ["Ga", 0.103, 0.494, 0.4956], ["B", 0.9461, 0.1163, 0.828], ["O", 0.0378, 0.6234, 0.4335], ["O", 0.5183, 0.5626, 0.5596], ["O", 0.2543, 0.4729, 0.5498], ["Ga", 0.4932, 0.4472, 0.0968], ["O", 0.7731, 0.9326, 0.4196], ["B", 0.6815, 0.8709, 0.3784], ["O", 0.7373, 0.5152, 0.5914], ["Ga", 0.6192, 0.7214, 0.0574], ["O", 0.5308, 0.2674, 0.7643], ["B", 0.9484, 0.7153, 0.4427], ["O", 0.721, 0.6901, 0.7221], ["O", 0.4797, 0.3125, 0.2011], ["O", 0.432, 0.9591, 0.9751], ["Ga", 0.7464, 0.9614, 0.9371], ["B", 0.4027, 0.8455, 0.0185], ["O", 0.5138, 0.1045, 0.0814], ["B", 0.5327, 0.101, 0.5915], ["B", 0.1424, 0.175, 0.0239], ["O", 0.8864, 0.9611, 0.5839], ["O", 0.6387, 0.1505, 0.6011], ["O", 0.505, 0.0501, 0.4906], ["O", 0.7137, 0.8643, 0.0699], ["B", 0.0054, 0.4711, 0.7564], ["O", 0.6175, 0.0317, 0.9225], ["O", 0.6039, 0.3525, 0.0224], ["B", 0.7834, 0.9351, 0.5373], ["B", 0.9993, 0.2541, 0.4799], ["O", 0.586, 0.577, 0.142], ["O", 0.0029, 0.831, 0.4082], ["O", 0.4264, 0.4903, 0.3777], ["O", 0.3245, 0.441, 0.7847], ["B", 0.7106, 0.9244, 0.1718], ["B", 0.6017, 0.8489, 0.5652], ["O", 0.3185, 0.7062, 0.4664], ["O", 0.7729, 0.8484, 0.832], ["O", 0.6673, 0.8599, 0.2631], ["O", 0.8499, 0.0459, 0.8437], ["O", 0.7094, 0.2255, 0.2202], ["Ga", 0.1667, 0.7384, 0.0382], ["O", 0.199, 0.7383, 0.2969], ["O", 0.0739, 0.0189, 0.3156], ["B", 0.453, 0.772, 0.728], ["O", 0.3419, 0.4843, 0.1442], ["Ga", 0.3028, 0.4326, 0.2999], ["O", 0.146, 0.2568, 0.932], ["O", 0.3049, 0.2804, 0.3046], ["Ga", 0.1078, 0.8699, 0.2905], ["O", 0.5867, 0.325, 0.5111], ["O", 0.3917, 0.1598, 0.8672], ["O", 0.3088, 0.0655, 0.4488], ["Ga", 0.1572, 0.0941, 0.6807], ["O", 0.4524, 0.1499, 0.3236], ["B", 0.4175, 0.0865, 0.4221], ["O", 0.3138, 0.9121, 0.5952], ["O", 0.4553, 0.101, 0.6808], ["B", 0.3458, 0.4808, 0.8884], ["O", 0.1859, 0.6031, 0.1213], ["O", 0.9109, 0.5282, 0.758], ["B", 0.6509, 0.2669, 0.5881], ["O", 0.1422, 0.0001, 0.5549], ["O", 0.8597, 0.6891, 0.3586], ["O", 0.6645, 0.504, 0.3229], ["O", 0.0827, 0.8415, 0.1275], ["O", 0.6929, 0.9102, 0.6083], ["O", 0.7384, 0.0363, 0.1658], ["O", 0.0809, 0.2008, 0.1164], ["O", 0.0194, 0.0622, 0.7575], ["B", 0.6742, 0.5671, 0.2258], ["B", 0.8695, 0.6476, 0.2527], ["O", 0.9041, 0.7239, 0.5539], ["B", 0.0074, 0.9025, 0.0583], ["B", 0.7765, 0.1367, 0.2237], ["O", 0.0796, 0.471, 0.6635], ["B", 0.7106, 0.4304, 0.6711], ["O", 0.9845, 0.1481, 0.493], ["O", 0.4715, 0.6667, 0.7725], ["O", 0.9484, 0.9862, 0.0984], ["Ga", 0.2168, 0.3909, 0.6883], ["O", 0.1963, 0.0749, 0.0164], ["O", 0.2901, 0.8306, 0.0154], ["Ga", 0.3034, 0.038, 0.9171], ["Ga", 0.0104, 0.9874, 0.467], ["B", 0.2668, 0.5395, 0.0735], ["O", 0.4782, 0.7733, 0.0581], ["O", 0.0098, 0.3612, 0.471], ["B", 0.3127, 0.915, 0.7092], ["O", 0.9574, 0.2208, 0.8703], ["O", 0.878, 0.1439, 0.2719]]}, "run_times": ["r²SCAN and HSE06 on the channel's crystal in our DFT code (8 atoms): 52 s on 16 vCPUs (AMD EPYC).", "melt, quench and vibrations of the glass with PET-MAD, 6 runs (125 atoms): 2,158 to 3,386 s each on 4 vCPUs (AMD EPYC).", "r²SCAN relaxation of the glass in our DFT code, 6 runs (125 atoms): 205 to 811 s each on 16 vCPUs (AMD EPYC, Intel Xeon).", "levels of the glass in our DFT code, once with HSE06 and twice with dielectric-dependent PBE0, 6 runs (125 atoms): 286 to 542 s each on 16 vCPUs (AMD EPYC).", "melt and quench of the insulator on the channel with PET-MAD, 10 runs (295 atoms): 752 to 2,390 s each on 16 vCPUs (AMD EPYC, Intel Xeon).", "r²SCAN relaxation of the stack in our DFT code, 10 runs (295 atoms): 322 to 538 s each on 16 vCPUs (AMD EPYC, Intel Xeon)."]}